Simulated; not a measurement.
{"formula": "La4Cu2Au5", "space_group": "P2/m", "property": "Mössbauer parameters", "of": {"nucleus": "197Au"}, "method": {"name": "r²SCAN", "program": "dft", "known_error": "Those of linear gold(I) were 11 to 38% too small, and those of square-planar gold(III) up to 1.9 mm/s off, most of all where the measured one is near zero."}, "notes": ["Spin–orbit coupling is left out, which can move the gradients at and beside Au. In our tests it moved some heavy elements' by next to nothing, and Bi's in Bi₂Se₃ by over half.", "Where the asymmetry is near 1, the signs and Vzz's axis say little.", "The line was fitted to shifts from −1.47 to +2.45 mm/s, so one outside that range may be further off."], "structure": {"cell": {"a": 7.633, "b": 3.987, "c": 8.757, "beta": 91.06}, "sites": [["La", "2m", 0.2332, 0, 0.3746], ["La", "2m", 0.2779, 0, 0.8641], ["Cu", "2n", 0.4375, 0.5, 0.622], ["Au", "1b", 0, 0.5, 0], ["Au", "2n", 0.0977, 0.5, 0.6398], ["Au", "2n", 0.3747, 0.5, 0.1281]], "relaxed_in": "r²SCAN", "starting_structure": "a calculated one from the Alexandria database"}, "values": {"sites": {"Au1": {"isomer_shift_mm_per_s": null, "quadrupole_splitting_mm_per_s": 3.27, "Vzz_1e21_V_per_m2": 26.9, "asymmetry": 0.97}, "Au2": {"isomer_shift_mm_per_s": null, "quadrupole_splitting_mm_per_s": 2.8, "Vzz_1e21_V_per_m2": 23.3, "asymmetry": 0.93, "Vzz_axis": "along b"}, "Au3": {"isomer_shift_mm_per_s": null, "quadrupole_splitting_mm_per_s": 2.89, "Vzz_1e21_V_per_m2": 23.7, "asymmetry": 0.98}}}, "ground_state": {"method": "r²SCAN", "program": "dft", "energy_above_hull_meV_per_atom": 49, "magnetic_order": "none"}, "notes_on_the_results": {"notes": ["The parameters are for atoms at rest. Velocities are for the γ ray of 77.3 keV. The splitting has the sign of eQVzz, for the ground level's tabulated quadrupole moment Q of +547 mb (Stone, IAEA, INDC(NDS)-0833, 2021). A site's number counts its element's sites in the structure's order.", "At Au1 the isomer shift comes out as +5.23 mm/s.", "At Au1 the asymmetry is so near 1 that the quadrupole splitting and Vzz have no sign.", "At Au2 the isomer shift comes out as +6.73 mm/s.", "At Au3 the isomer shift comes out as +6.64 mm/s.", "At Au3 the asymmetry is so near 1 that the quadrupole splitting and Vzz have no sign.", "By Löwdin's projections in the DFT code, Au1's d orbitals hold 9.66 electrons, and dxy + dx²−y² − (dxz + dyz)/2 − dz² is −0.03, with z along the axis of Vzz; Au2's d orbitals hold 9.60 electrons, and dxy + dx²−y² − (dxz + dyz)/2 − dz² is +0.01, with z along the axis of Vzz; Au3's d orbitals hold 9.61 electrons, and dxy + dx²−y² − (dxz + dyz)/2 − dz² is +0.01, with z along the axis of Vzz. These counts move charge from anions to cations, so they compare only between sites with like neighbours, and to about 0.03 electron. A positive imbalance makes Vzz more positive, but uneven p orbitals, which aren't counted, often outweigh it.", "The isomer shift is against a source in Pt, from the density at the nucleus by a straight line that is fitted to the measured shifts of 12 sites. It misses those by nearly a fifth of their range, so the shift isn't given as a value."]}, "run_times": {"this_property": ["r²SCAN single point with electric field gradients (11 atoms, 672 k-points): 4.6 min on 4 vCPUs (Intel Xeon).", "r²SCAN single point with electric field gradients on a coarser k-mesh as a check (11 atoms, 336 k-points): 2.0 min on 4 vCPUs (Intel Xeon).", "r²SCAN single point (11 atoms, 336 k-points): 36 s on 16 vCPUs (Intel Xeon).", "Together these used 36 vCPU-minutes."]}}